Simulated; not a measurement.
{"formula": "NaIO4", "space_group": "I4_1/a", "property": "dielectric response", "method": {"name": "r²SCAN perturbation theory, at 0 K", "program": "dft", "known_error": "In our tests against measurements, in r²SCAN, electronic permittivities of main-group and closed-shell compounds were typically 4% too high (65 crystals), and static ones under 20 were 4% off (85, mostly measured at room temperature)."}, "notes": ["The indices and the reflectance, at normal incidence, hold well below the gap and above the vibrations, and the polarisability is by Clausius and Mossotti's relation. A single permittivity is a mean over directions, and the single index and the reflectance follow from the mean electronic permittivity. The principal indices are listed lowest first, and the birefringence is their spread.", "Tensors have x along a and y in the plane of a and b, and a Born tensor is that of the atom at its site's listed position, with a row for each direction of the field.", "The listed frequencies are harmonic, at Γ and transverse, with each degenerate set given once. Stability away from Γ wasn't calculated.", "The values leave out spin–orbit coupling.", "The remaining notes are on the crystal's structure and ground state.", "The gap in r²SCAN is typically 20 to 30% too narrow, by our tests."], "values": {"static_permittivity": 8.12, "electronic_permittivity": 2.98, "ionic_permittivity": 5.14, "refractive_index": 1.73, "principal_refractive_indices": [1.711, 1.711, 1.759], "birefringence": 0.048, "reflectance_below_the_gap": 0.071, "electronic_polarisability_Å3_per_formula_unit": 7.95, "static_permittivity_tensor": [[7.93, 0, 0], [0, 7.93, 0], [0, 0, 8.49]], "electronic_permittivity_tensor": [[2.93, 0, 0], [0, 2.93, 0], [0, 0, 3.09]], "born_charges_e": [{"site": "Na", "mean": 1.29, "tensor": [[1.33, -0.06, 0], [0.06, 1.33, 0], [0, 0, 1.2]]}, {"site": "I", "mean": 3.77, "tensor": [[3.44, 0.16, 0], [-0.16, 3.44, 0], [0, 0, 4.44]]}, {"site": "O", "mean": -1.26, "tensor": [[-1.16, 0.15, -0.3], [0.2, -1.22, 0.16], [-0.25, 0.23, -1.41]]}], "infrared_active_frequencies_cm-1": [121, 125, 157, 224, 304, 353, 820, 836], "permittivity_that_each_adds": [0.56, 1.82, 0.81, 1.05, 0.55, 0.09, 0.11, 0.17], "other_optical_frequencies_cm-1": [97, 112, 144, 152, 170, 197, 223, 289, 299, 336, 351, 373, 794, 803, 831, 849], "highest_polar_longitudinal_frequency_cm-1": 873}, "measured": ["The measured refractive index is 1.743, for light polarised along c, on a powder (Swanson et al., NBS Circular 539, 1957).", "The measured refractive index is 1.705, for light polarised in the basal plane, on a powder (Swanson et al., NBS Circular 539, 1957).", "An index that is measured with visible or near-infrared light lies above its long-wavelength limit, and the more so the nearer the light is to the gap.", "Measured: highest zone-centre phonon 847.3 cm⁻¹ (powder, 293 K, Raman).", "Measured: refractive index 1.705 (H0_4, tetragonal, at 589 nm, in the basal plane).", "Measured: static permittivity 6.3 (scheelite structure, polycrystal, 298 K)."], "structure": {"origin_choice": 2, "cell": {"a": 5.32, "c": 11.828}, "sites": [["Na", "4a", 0, 0.25, 0.125], ["I", "4b", 0, 0.25, 0.625], ["O", "16f", 0.1519, 0.0138, 0.7066]], "relaxed_in": "r²SCAN", "starting_structure": "a measured one from the Crystallography Open Database"}, "ground_state": {"method": "r²SCAN", "program": "dft", "energy_above_hull_meV_per_atom": 111, "magnetic_order": "none"}, "notes_on_the_results": {"notes": ["Of the 5.14 that the ions add to the mean permittivity, 1.82 comes from the vibration at 125 cm⁻¹ (kinetic energy 83% O and 17% Na), 1.05 from that at 224 cm⁻¹ (85% O and 14% I) and 0.81 from that at 157 cm⁻¹ (72% Na and 21% O). The lowest vibration that adds 0.1 or more is at 121 cm⁻¹ (88% Na and 10% I), and adds 0.56. The polar vibrations' mean frequency, weighted by what each adds and taken over inverse squares, is 155 cm⁻¹.", "The lowest optical vibration's kinetic energy is 69% I, 17% O and 14% Na, and the highest one's 84% O and 16% I.", "The structure's symmetry forbids piezoelectricity."]}, "run_times": {"this_property": ["r²SCAN DFPT Γ-point phonons, permittivity and Born charges with their ground state (12 atoms, 5×5×5 k-mesh, further k-points of its own for the field's response): 39 s on 16 vCPUs (Intel Xeon)."]}}